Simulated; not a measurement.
{"formula": "NbZnGa2", "space_group": "I-4m2", "property": "orbital make-up of the electronic states", "method": {"name": "r²SCAN, with Löwdin's projections of the states", "program": "our DFT code", "known_error": "In our tests on 61 crystals, our DFT code and VASP agreed within 0.05 eV on a centre and 1 point on a share nine times in ten, but another choice of orbitals often changes a share by 10 to 60% of itself, and typically moves a centre by 0.1 eV, or by 0.3 for an early metal's d and 0.7 for a metal's p."}, "notes": ["Our DFT code projects the states on free atoms' orbitals, made orthogonal by Löwdin's method, and our own script averages over energy, so counts and shares are approximate.", "A shell's centre is the mean energy of the middle 80% of its filled states, over all its element's atoms, and its marks are the means around their 10% and 90% points. Its count includes its share of the bonds, so a formally empty shell has one too.", "In our tests against measurement (in arXiv:1505.05245 and arXiv:2007.11150), r²SCAN put the d states of Zn and Cd 1.6 to 3.2 eV too high.", "Energies are from the Fermi level, and states are counted down to −17 eV. A shell may have gaps between its marks, so its centre is a mean and needn't be a level. Weight in a distant band can pull a mark far out, and the centre too.", "Densities of states are of both spins, and are converged to about 5%, except beside narrow peaks and in dips. Those at the Fermi level are averaged over about 0.1 eV, so beside a steep edge they take in its tail.", "The rest of the states lies in shells that aren't named, such as most elements' outer s, or in no orbital, as between the atoms. Most metals' empty p shells aren't projected on, so their neighbours' counts and shares take in part of that weight."], "structure": {"cell": {"a": 3.738, "c": 8.938}, "sites": [["Nb", "2a", 0, 0, 0], ["Zn", "2c", 0, 0.5, 0.25], ["Ga", "2b", 0, 0, 0.5], ["Ga", "2d", 0, 0.5, 0.75]], "relaxed_in": "r²SCAN", "starting_structure": "a calculated one from the Alexandria database"}, "values": {"filled_shells": {"Nb 4d": {"electrons_per_atom": 4.7, "centre_eV": -2.01, "lower_mark_eV": -5.9, "upper_mark_eV": -0.5}, "Zn 3d": {"electrons_per_atom": 9.9, "centre_eV": -7.22, "lower_mark_eV": -7.6, "upper_mark_eV": -6.8}, "Ga 4s": {"electrons_per_atom": 1.1, "centre_eV": -6.35, "lower_mark_eV": -9.4, "upper_mark_eV": -2.2}, "Ga 4p": {"electrons_per_atom": 2.3, "centre_eV": -3.39, "lower_mark_eV": -8.0, "upper_mark_eV": -0.8}}, "states_at_the_fermi_level_per_eV_per_atom": 0.31, "mean_states_per_eV_per_atom_in_ranges_from_the_fermi_level": {"−1.5 to 0 eV": 0.6, "−0.3 to 0 eV": 0.36, "0 to 0.3 eV": 0.3, "0 to 1.5 eV": 0.21}, "shares_at_the_fermi_level_percent": {"Nb 4d": 66, "Ga 4p": 25, "Ga 4s": 2, "Zn 3d": 1, "the rest": 5}, "states_at_the_fermi_level_per_eV_per_atom_of_its_element": {"Nb 4d": 0.82, "Zn 3d": 0.017, "Ga 4s": 0.012, "Ga 4p": 0.15}}, "ground_state": {"method": "r²SCAN", "program": "our DFT code", "energy_above_hull_meV_per_atom": 57, "magnetic_order": "none"}, "notes_on_the_results": {"notes": ["Within 1.5 eV of the Fermi level the density of states, per eV and atom and averaged over about 0.1 eV, is highest (0.87) at −0.85 eV. It stays above half of that from −1.93 to −0.28 eV, which reaches beyond those 1.5 eV. Within 1.5 eV of the Fermi level it is lowest (0.076) at +1.10 eV."]}, "run_times": {"this_property": ["Our DFT code, r²SCAN single point with density of states (4 atoms, 10×10×10 k-mesh, 19×19×19 k-mesh for the density of states): 43 s on 4 vCPUs (AMD EPYC)."]}}